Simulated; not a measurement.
{"formula": "KBe2B3O7", "space_group": "C2/c", "property": "surface energy and band edges", "of": {"face": "(1 1 -2)", "termination": "KBeO, with Be at 0.18 Å beneath it as cut"}, "method": {"name": "r²SCAN on a slab, with HSE06 for the band edges that are marked so", "program": "dft", "known_error": "In our tests on ten faces, ionisation energies were on average 0.4 eV off in HSE06 and 0.8 in r²SCAN, and up to 1.1 and 1.7 too low (MgO), and seven faces' affinities 0.3 and 0.4 eV off on average, and up to 0.9 and 1.2; the surface energy is untested."}, "notes": ["The band edges are the crystal's own, and leave out the face's states in the gap.", "The cut breaks 6.6 K–O (2.78 to 2.84 Å) and 4.4 Be–O (1.56 to 1.68 Å) bonds per nm², for the two new faces together.", "The slab is bare and stoichiometric. A learned potential (PET-OMat) chose its cut and starting positions, from which r²SCAN relaxed it, with its middle held. A reconstruction may have been missed.", "The remaining notes are on the crystal's structure and ground state.", "The gap in r²SCAN is typically 20 to 30% too narrow, by our tests."], "caution": "Some of these results are doubtful; see the notes after them.", "values": {"surface_energy_J_per_m2": 0.61, "ionisation_energy_eV": 6.82, "electron_affinity_eV": 0.65, "ionisation_energy_hse06_eV": 7.68, "electron_affinity_hse06_eV": 0.32, "gap_at_face_eV": 4.26, "filled_surface_states_above_valence_top_eV": 1.63, "empty_surface_states_below_conduction_bottom_eV": 0.29, "tensile_surface_stress_averaged_over_directions_N_per_m": -0.2, "outer_atoms_move_out_from_slab_middle_A": {"O": 0.11, "Be": -0.42, "K": -0.06}}, "structure": {"cell": {"a": 10.395, "b": 8.984, "c": 6.531, "beta": 114.71}, "sites": [["K", "4e", 0, 0.1777, 0.25], ["Be", "8f", 0.1545, 0.2097, 0.843], ["B", "4e", 0, 0.5502, 0.25], ["B", "8f", 0.2485, 0.0193, 0.1836], ["O", "4e", 0, 0.7024, 0.25], ["O", "8f", 0.1142, 0.4661, 0.2643], ["O", "8f", 0.1502, 0.0705, 0.6969], ["O", "8f", 0.2211, 0.1658, 0.1174]], "relaxed_in": "r²SCAN", "starting_structure": "a measured one from the Crystallography Open Database", "slab": {"atoms": 156, "thickness_A": 18.3, "surface_cell": {"a": 6.87, "b": 13.22, "gamma": 90.3}}}, "ground_state": {"method": "r²SCAN", "program": "dft", "energy_above_hull_meV_per_atom": 8, "magnetic_order": "none"}, "notes_on_the_results": {"notes": ["The lowest of the face's empty states lies only 0.94 eV under the vacuum level, and so may reach well outside the face.", "The gap is wider than any in our tests, so the band edges may be off by more than in those."]}, "run_times": {"this_property": ["The learned potential PET-OMat, first guess at the structure, which DFT may not use (26 atoms): 12 s on 4 vCPUs (AMD EPYC).", "The learned potential PET-OMat, screening and relaxations of candidate slabs, 3 runs: from 3.0 min (at most 128 atoms, 1 face) to 18 min (at most 128 atoms, 13 faces) on 16 vCPUs (AMD EPYC), summing to 27 min.", "r²SCAN relaxation in a fixed cell, 4 runs (cell with vacuum): from 26 s (78 atoms, 9 k-points, 6 steps) to 51 s (156 atoms, 6 k-points, 7 steps) on 16 vCPUs (AMD EPYC), summing to 2.6 min.", "r²SCAN single point, 5 runs (cell with vacuum): from 8 s (52 atoms, 9 k-points) to 87 s (156 atoms, 6 k-points) on 16 vCPUs (AMD EPYC), summing to 2.4 min.", "r²SCAN single point, 3 runs: from 9 s (26 atoms, 45 k-points) to 40 s (52 atoms, 4 k-points, cell with vacuum) on 4 vCPUs, summing to 63 s.", "r²SCAN single point with band energies, 2 runs (cell with vacuum): 40 s (78 atoms, 9 k-points, bands at 20 k-points) and 2.0 min (156 atoms, 6 k-points, bands at 17 k-points) on 16 vCPUs (AMD EPYC).", "r²SCAN single point with band energies, 2 runs (26 atoms, bands at 1 k-point): 9 s (3×3×3 k-mesh) and 10 s (36 k-points) on 4 vCPUs (AMD EPYC).", "HSE06 single point with band energies (26 atoms, 3×3×3 k-mesh, bands at 1 k-point): 12 s on 16 vCPUs (AMD EPYC).", "HSE06 single point, 2 runs (cell with vacuum): 28 s (52 atoms, 4 k-points) and 56 s (104 atoms, 2 k-points) on 16 vCPUs (AMD EPYC).", "Together these used 9.7 vCPU-hours.", "These runs were for 2 cuts of its faces together."]}}